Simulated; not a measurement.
{"formula": "La4CoAu3", "space_group": "P4/mmm", "property": "electric field gradients and quadrupole couplings", "method": {"name": "r²SCAN", "program": "dft", "known_error": "In our tests on 74 crystals, none a known magnet or with a U, 83 quadrupole couplings lay typically 10% from the measured ones, but small ones can be far off, and in four salts with nearly degenerate d orbitals Fe's Mössbauer splittings were mostly 1.6 to 3 times too large."}, "notes": ["Spin–orbit coupling is left out, which can move the gradients at and beside Au. In our tests it moved some heavy elements' by next to nothing, and Bi's in Bi₂Se₃ by over half.", "The gradients are those of the magnetic state, whose order, uneven filling of the orbitals or slight distortion can give a site a gradient or an asymmetry that the structure's symmetry forbids. An NQR line leaves out the hyperfine field of that order, which would split it.", "The remaining notes are on the crystal's structure and ground state.", "r²SCAN puts the magnetic metals Cr, Fe and Co too low in energy beside many of their compounds, so one that has been made can seem unstable, most of all where that element is among its competing phases.", "r²SCAN can give a metal moments that are too large, or that the real one lacks, and can choose the wrong order."], "caution": "Some of these results are doubtful; see the notes after them.", "structure": {"cell": {"a": 3.712, "c": 15.046}, "sites": [["La", "2g", 0, 0, 0.1153], ["La", "2g", 0, 0, 0.3724], ["Co", "1c", 0.5, 0.5, 0], ["Au", "1d", 0.5, 0.5, 0.5], ["Au", "2h", 0.5, 0.5, 0.2443]], "relaxed_in": "r²SCAN", "starting_structure": "a guess, made by putting other elements into a known structure and scaling its cell"}, "values": {"sites": null}, "ground_state": {"method": "r²SCAN", "program": "dft", "energy_above_hull_meV_per_atom": 85, "magnetic_order": "antiferromagnetic"}, "notes_on_the_results": {"notes": ["The gradients are for atoms at rest. Vzz is the tensor's principal value of largest size, in 10²¹ V/m², and η its asymmetry. C_Q is the size of eQVzz/h, for ¹⁹⁷Au, which has spin 3/2 and Q = +547 mb (Stone, IAEA, INDC(NDS)-0833, 2021). A site's number counts its element's sites in the structure's order. None is given as a value, since a gradient at Au didn't settle.", "The gradient at Au1 didn't settle, since its Vzz of about +0.72 changes by 0.74 on a coarser mesh of k-points.", "At Au2, Vzz = −7.35 along c and η = 0, so ¹⁹⁷Au has C_Q = 97.3 MHz and its NQR line at 48.6 MHz. A coarser mesh of k-points changes it by 9%.", "By Löwdin's projections, Au2's d orbitals hold 9.60 electrons, and dxy + dx²−y² − (dxz + dyz)/2 − dz² is +0.01, with z along the axis of Vzz. These counts move charge from anions to cations, so they compare only between sites with like neighbours, and to about 0.03 electron. A positive imbalance makes Vzz more positive, but uneven p orbitals, which aren't counted, often outweigh it.", "Vzz at other sites: La1 +2.20, La2 −2.76, Co +0.33.", "At another element's site that isn't called unsure, a coarser mesh of k-points may change the gradient by up to a quarter, or by 0.04 × 10²¹ V/m² where it is small."]}, "run_times": {"this_property": ["r²SCAN single point with electric field gradients, 2 runs (16 atoms, spin-polarised, 800 eV cutoff): 1.9 min (242 k-points) and 2.8 min (576 k-points) on 16 vCPUs (AMD EPYC).", "r²SCAN single point (16 atoms, 242 k-points, spin-polarised): 1.9 min on 16 vCPUs (AMD EPYC).", "Together these used 1.7 vCPU-hours."]}}